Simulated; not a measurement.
{"material": "Y₂Au on Ga₂AsSb(110)", "family": "metallic compounds on III–V and II–VI semiconductors", "design": {"semiconductor": "Ga2AsSb", "face": "(110)", "contact": "Y2Au"}, "name": "Y₂Au on Ga₂AsSb(110)", "semiconductor": "Ga2AsSb", "semiconductor_face": "(110)", "contact": "Y2Au", "contact_structure": "relaxed from COD 2018284", "contact_space_group": "Pnma", "spin": "none, so any magnetic order is left out", "terminating_element": null, "segregated_element": null, "method": "Periodic cells of alternating semiconductor and contact, each with two interfaces and its own orientation of the contact, which takes the strain. The learned potential PET-MAD chose each cell's endings and arrangement. Our DFT code then relaxed all but the semiconductor's middle in r²SCAN (PAW, 480 eV). A barrier joins r²SCAN's Fermi level to the bulk's HSE06 band edges through the electrostatic potential in that middle, with spin–orbit coupling in the valence edge. It and the interface energy are means of the cell's two interfaces. The interface energy is against the bulk semiconductor and the strained contact, whose strain energy is the learned potential's, at the chemical potentials given, which are in the middle of any range that is left free, and against the pure element for any added atoms. That with no reservoir has each cell at the potentials that favour it least, of those that the two crystals allow with the difference between the two mixed elements held as given. A relaxation has settled once its forces are under 0.12 eV/Å and the next step promises under 0.03 eV, or once they are under 0.35 eV/Å and two steps have gained under 0.03 eV.", "check_against_measurements": {"summary": "This method failed its comparison with measurements on such contacts. Against 47 published barriers of cleanly laid contacts on III–V crystals, nearly all pure metals and two on an antimony-covered face, it was 0.30 eV off (root mean square), and 0.19 eV too low on average. The difference between two contacts on one crystal was 0.22 eV off, which is worse than the 0.17 eV of predicting none, though the difference between two semiconductors under one metal did beat that. These compounds, the ordered alloys and interface energies are unchecked. So these values are this method's, and aren't known to be a real contact's.", "properties": {}}, "notes": ["arsenic's chemical potential is against its layers as r²SCAN relaxed them, which lie much further apart than in grey arsenic", "every interface is clean and at 0 K; the search lets the outer 3 to 4 Å of each crystal mix, which for a reactive metal can take up most or all of the contact, as that may be only 11 Å thick", "the search is short and can miss the lowest arrangement, and the barriers have no image lowering or band bending", "the k-mesh is shifted to leave out the zone's centre, so states at a band's very edge aren't sampled; a negative barrier means that the Fermi level lies in the band, and its size is rough", "VASP supplied the band edges' small steps from the k-mesh to the true extrema, and the spin–orbit shift", "the two mixed elements' chemical potentials differ as the energies of formation of GaAs and GaSb do, or as nearly as the contact allows", "Ga₂AsSb is an ordered crystal, which stands for the alloy with equal parts", "a parent compound's calculated gap is 0.2 to 0.4 eV too narrow, so this crystal's is probably narrower than the real alloy's"], "caution": "Some of these results are doubtful; see the notes after them.", "electron_barrier_eV": 0.1, "hole_barrier_eV": 0.31, "hse06_band_gap_eV": 0.41, "interface_energy_J_per_m2": -1.21, "interface_energy_with_no_reservoir_J_per_m2": -0.9, "values_are": "means over the cells", "cells_without_a_result": 0, "barrier_standard_error_eV": 0.08, "barrier_standard_error_is": "from the 0.14 eV by which such a contact's cells usually scatter", "chemical_potentials_against_the_elements_eV": {"Ga": -0.2, "As": -0.63, "Sb": -0.2, "Y": -0.55, "Au": -1.1}, "cells": [{"contact_face": "(001)", "contact_strains_percent": [2.8, 1.2], "area_angstrom2": 74.0, "formula": "As20Au12Ga37Sb19Y27", "electron_barrier_eV": 0.05, "hole_barrier_eV": 0.36, "interface_energy_J_per_m2": -1.39, "k_mesh": [4, 4, 1], "largest_force_eV_per_angstrom": 0.096, "relaxation_settled": true, "thickest_mixed_layer_angstrom": 5.7, "contact_atoms": 39, "contact_atoms_over_3.6_angstrom_from_the_semiconductors": 11, "structure_from_the_learned_potential": {"lattice_angstrom": [[4.176, 5.905, 0.0], [-8.351, 5.905, 0.0], [-2.742, 2.068, 39.661]], "species": ["Au", "Au", "Ga", "As", "Y", "Y", "Y", "Au", "Y", "Ga", "Sb", "Y", "Au", "Sb", "As", "Y", "Ga", "Y", "Y", "Sb", "Y", "Sb", "Ga", "As", "As", "Ga", "As", "Ga", "Ga", "Ga", "Ga", "Ga", "Sb", "Sb", "Sb", "As", "Ga", "As", "Ga", "As", "Ga", "Ga", "Sb", "Ga", "Sb", "Ga", "Sb", "As", "Ga", "As", "Ga", "As", "Ga", "Ga", "Sb", "Ga", "Sb", "Ga", "Sb", "As", "Ga", "As", "Ga", "As", "Ga", "Ga", "Sb", "Ga", "Sb", "Ga", "Sb", "As", "As", "Ga", "As", "Ga", "Ga", "Ga", "Ga", "Ga", "Sb", "Sb", "Sb", "Y", "Y", "As", "Y", "Ga", "Y", "Y", "As", "Ga", "Ga", "Y", "As", "Au", "Au", "Y", "Y", "Au", "Au", "Y", "Y", "Y", "Y", "Au", "Au", "Y", "Y", "Y", "Y", "Au", "Au", "Y", "Y"], "cartesian_positions_angstrom": [[-3.411, 6.158, -17.409], [-0.062, 1.893, -18.274], [0.319, 6.228, -17.348], [-4.835, 9.792, -16.919], [1.346, 9.119, -16.994], [-2.142, 10.832, -16.867], [0.847, 3.389, -15.984], [-1.428, 8.068, -16.316], [2.845, 6.329, -15.35], [-1.323, 5.613, -15.373], [-3.949, 5.01, -14.365], [-4.073, 8.046, -14.807], [-1.588, 3.155, -14.203], [-6.856, 6.663, -14.372], [2.45, 4.225, -13.551], [-0.337, 8.063, -13.612], [0.178, 5.232, -13.333], [-3.746, 10.883, -11.971], [-2.202, 4.972, -11.641], [-2.825, 7.954, -11.775], [0.764, 2.672, -11.979], [2.064, 7.515, -11.758], [-5.334, 6.64, -11.076], [-0.02, 4.448, -9.556], [-4.231, 4.588, -9.481], [-6.01, 8.88, -9.515], [-4.17, 10.534, -9.228], [-2.15, 9.114, -9.38], [-2.035, 2.984, -9.385], [-0.02, 5.707, -7.382], [-4.173, 5.816, -7.292], [-4.153, 11.811, -7.183], [-2.066, 7.38, -7.382], [-6.229, 7.434, -7.312], [2.029, 7.35, -7.302], [-4.176, 4.429, -5.22], [-2.088, 8.96, -5.22], [-4.176, 10.334, -5.22], [2.088, 3.055, -5.22], [0.0, 4.429, -5.22], [-2.088, 3.055, -5.22], [-4.176, 5.803, -3.132], [-2.088, 7.381, -3.132], [-4.176, 11.708, -3.132], [-6.264, 7.381, -3.132], [0.0, 5.803, -3.132], [2.088, 7.381, -3.132], [-4.176, 4.429, -1.044], [-2.088, 8.96, -1.044], [-4.176, 10.334, -1.044], [2.088, 3.055, -1.044], [0.0, 4.429, -1.044], [-2.088, 3.055, -1.044], [-4.176, 5.803, 1.044], [-2.088, 7.381, 1.044], [-4.176, 11.708, 1.044], [-6.264, 7.381, 1.044], [0.0, 5.803, 1.044], [2.088, 7.381, 1.044], [-4.176, 4.429, 3.132], [-2.088, 8.96, 3.132], [-4.176, 10.334, 3.132], [2.088, 3.055, 3.132], [0.0, 4.429, 3.132], [-2.088, 3.055, 3.132], [-4.176, 5.803, 5.22], [-2.088, 7.381, 5.22], [-4.176, 11.708, 5.22], [-6.264, 7.381, 5.22], [0.0, 5.803, 5.22], [2.088, 7.381, 5.22], [-4.208, 4.446, 7.289], [0.009, 4.42, 7.174], [-2.066, 3.088, 7.325], [-4.211, 10.384, 7.326], [-2.145, 8.945, 7.286], [-6.261, 8.963, 7.316], [-4.255, 6.042, 9.196], [2.298, 5.79, 10.252], [-0.024, 5.191, 9.502], [-1.811, 2.683, 9.945], [-6.424, 7.637, 9.621], [-2.032, 7.478, 9.637], [-3.012, 10.564, 9.92], [-1.744, 5.001, 11.948], [-4.585, 4.807, 11.386], [-4.421, 7.606, 12.008], [1.52, 5.602, 12.867], [0.144, 8.022, 12.067], [-0.166, 1.408, 12.216], [-4.386, 10.374, 12.4], [-1.927, 3.169, 14.17], [0.472, 3.724, 14.018], [-1.882, 10.55, 13.736], [-6.263, 7.404, 14.2], [-2.403, 7.719, 14.107], [2.01, 6.768, 15.232], [-5.088, 9.903, 15.125], [-0.812, 5.894, 15.478], [-7.685, 5.216, 17.492], [-4.145, 3.259, 15.425], [-4.777, 6.206, 16.55], [0.284, 2.015, 16.419], [-2.15, 8.62, 17.307], [1.797, 5.557, 17.881], [-5.235, 8.73, 17.924], [-1.123, 5.835, 18.359], [-6.79, 7.041, 19.629], [-2.724, 3.451, 17.985], [-3.387, 6.468, 20.05], [0.075, 4.046, 20.687], [-5.383, 4.34, 19.63], [-1.322, 1.505, 19.822], [-4.302, 9.95, 20.401], [-0.123, 7.588, 20.66]]}, "structure_relaxed_in_r2scan": {"lattice_angstrom": [[4.176, 5.905, 0.0], [-8.351, 5.905, 0.0], [-2.753, 1.995, 39.678]], "species": ["Au", "Au", "Ga", "As", "Y", "Y", "Y", "Au", "Y", "Ga", "Sb", "Y", "Au", "Sb", "As", "Y", "Ga", "Y", "Y", "Sb", "Y", "Sb", "Ga", "As", "As", "Ga", "As", "Ga", "Ga", "Ga", "Ga", "Ga", "Sb", "Sb", "Sb", "As", "Ga", "As", "Ga", "As", "Ga", "Ga", "Sb", "Ga", "Sb", "Ga", "Sb", "As", "Ga", "As", "Ga", "As", "Ga", "Ga", "Sb", "Ga", "Sb", "Ga", "Sb", "As", "Ga", "As", "Ga", "As", "Ga", "Ga", "Sb", "Ga", "Sb", "Ga", "Sb", "As", "As", "Ga", "As", "Ga", "Ga", "Ga", "Ga", "Ga", "Sb", "Sb", "Sb", "Y", "Y", "As", "Y", "Ga", "Y", "Y", "As", "Ga", "Ga", "Y", "As", "Au", "Au", "Y", "Y", "Au", "Au", "Y", "Y", "Y", "Y", "Au", "Au", "Y", "Y", "Y", "Y", "Au", "Au", "Y", "Y"], "cartesian_positions_angstrom": [[-3.44, 6.159, -17.464], [-0.054, 1.972, -18.373], [0.326, 6.204, -17.324], [-4.836, 9.755, -16.923], [1.377, 9.092, -17.021], [-2.149, 10.836, -16.851], [0.833, 3.335, -15.982], [-1.42, 8.078, -16.35], [2.815, 6.29, -15.342], [-1.315, 5.62, -15.426], [-3.927, 4.98, -14.395], [-4.102, 8.002, -14.812], [-1.602, 3.088, -14.204], [-6.887, 6.614, -14.372], [2.45, 4.176, -13.555], [-0.314, 8.031, -13.639], [0.171, 5.159, -13.398], [-3.801, 10.876, -11.931], [-2.184, 4.949, -11.644], [-2.841, 7.93, -11.777], [0.788, 2.606, -11.978], [2.061, 7.502, -11.742], [-5.349, 6.633, -11.006], [-0.028, 4.445, -9.551], [-4.214, 4.587, -9.452], [-6.025, 8.922, -9.512], [-4.159, 10.54, -9.182], [-2.15, 9.117, -9.392], [-2.029, 2.962, -9.386], [-0.021, 5.705, -7.385], [-4.17, 5.823, -7.284], [-4.138, 11.826, -7.16], [-2.056, 7.388, -7.382], [-6.224, 7.452, -7.316], [2.033, 7.348, -7.291], [-4.176, 4.429, -5.22], [-2.088, 8.96, -5.22], [-4.176, 10.334, -5.22], [2.088, 3.055, -5.22], [0.0, 4.429, -5.22], [-2.088, 3.055, -5.22], [-4.176, 5.803, -3.132], [-2.088, 7.381, -3.132], [-4.176, 11.708, -3.132], [-6.264, 7.381, -3.132], [0.0, 5.803, -3.132], [2.088, 7.381, -3.132], [-4.176, 4.429, -1.044], [-2.088, 8.96, -1.044], [-4.176, 10.334, -1.044], [2.088, 3.055, -1.044], [0.0, 4.429, -1.044], [-2.088, 3.055, -1.044], [-4.176, 5.803, 1.044], [-2.088, 7.381, 1.044], [-4.176, 11.708, 1.044], [-6.264, 7.381, 1.044], [0.0, 5.803, 1.044], [2.088, 7.381, 1.044], [-4.176, 4.429, 3.132], [-2.088, 8.96, 3.132], [-4.176, 10.334, 3.132], [2.088, 3.055, 3.132], [0.0, 4.429, 3.132], [-2.088, 3.055, 3.132], [-4.176, 5.803, 5.22], [-2.088, 7.381, 5.22], [-4.176, 11.708, 5.22], [-6.264, 7.381, 5.22], [0.0, 5.803, 5.22], [2.088, 7.381, 5.22], [-4.205, 4.438, 7.278], [0.004, 4.416, 7.173], [-2.072, 3.077, 7.341], [-4.221, 10.394, 7.31], [-2.148, 8.948, 7.278], [-6.266, 8.959, 7.325], [-4.264, 6.028, 9.184], [2.276, 5.792, 10.311], [-0.068, 5.262, 9.486], [-1.725, 2.727, 9.947], [-6.4, 7.641, 9.624], [-2.053, 7.501, 9.62], [-3.064, 10.576, 9.914], [-1.772, 5.054, 11.967], [-4.614, 4.811, 11.371], [-4.434, 7.615, 12.022], [1.504, 5.614, 12.928], [0.16, 8.019, 11.996], [-0.173, 1.394, 12.23], [-4.337, 10.357, 12.418], [-1.977, 3.171, 14.134], [0.434, 3.714, 14.022], [-1.863, 10.523, 13.771], [-6.27, 7.378, 14.176], [-2.393, 7.687, 14.108], [2.001, 6.794, 15.294], [-5.149, 9.879, 15.114], [-0.807, 5.876, 15.495], [-7.691, 5.202, 17.431], [-4.11, 3.36, 15.476], [-4.757, 6.198, 16.517], [0.305, 2.009, 16.426], [-2.136, 8.639, 17.297], [1.816, 5.457, 17.885], [-5.159, 8.697, 17.925], [-1.097, 5.828, 18.409], [-6.784, 7.046, 19.563], [-2.698, 3.417, 18.028], [-3.429, 6.496, 20.024], [0.066, 3.992, 20.649], [-5.37, 4.368, 19.608], [-1.305, 1.414, 19.865], [-4.279, 9.996, 20.392], [-0.136, 7.57, 20.721]]}}, {"contact_face": "(011)", "contact_strains_percent": [1.2, 0.1], "area_angstrom2": 74.0, "formula": "As20Au11Ga38Sb19Y28", "electron_barrier_eV": 0.04, "hole_barrier_eV": 0.37, "interface_energy_J_per_m2": -1.09, "rough_electron_barriers_at_the_semiconductors_upper_and_lower_faces_from_the_field_in_its_middle_eV": [0.09, -0.01], "depth_of_the_deepest_atom_whose_bonding_differs_from_the_bulks_angstrom": 4.1, "k_mesh": [4, 4, 1], "largest_force_eV_per_angstrom": 0.075, "relaxation_settled": true, "thickest_mixed_layer_angstrom": 6.2, "contact_atoms": 39, "contact_atoms_over_3.6_angstrom_from_the_semiconductors": 9, "structure_from_the_learned_potential": {"lattice_angstrom": [[4.176, 5.905, 0.0], [-8.351, 5.905, 0.0], [4.034, -1.627, 39.919]], "species": ["Au", "Au", "Y", "Y", "Ga", "Au", "Ga", "As", "Ga", "As", "Y", "Y", "Y", "Y", "As", "Ga", "Sb", "Ga", "Y", "Sb", "Ga", "Sb", "As", "As", "Ga", "As", "Ga", "Ga", "Ga", "Ga", "Ga", "Sb", "Sb", "Sb", "As", "Ga", "As", "Ga", "As", "Ga", "Ga", "Sb", "Ga", "Sb", "Ga", "Sb", "As", "Ga", "As", "Ga", "As", "Ga", "Ga", "Sb", "Ga", "Sb", "Ga", "Sb", "As", "Ga", "As", "Ga", "As", "Ga", "Ga", "Sb", "Ga", "Sb", "Ga", "Sb", "As", "As", "As", "Ga", "Ga", "Ga", "Ga", "Y", "Y", "Ga", "Ga", "Y", "Y", "Sb", "Sb", "As", "Sb", "Y", "Y", "Ga", "Y", "Sb", "Au", "Y", "Ga", "As", "Au", "Y", "Au", "Au", "Y", "Y", "Y", "Y", "Y", "Y", "Au", "Au", "Au", "Au", "Y", "Y", "Y", "Y", "Y", "Y"], "cartesian_positions_angstrom": [[-1.467, 2.174, -17.204], [-5.434, 5.047, -17.186], [-3.453, 8.937, -16.976], [-0.537, 4.844, -16.968], [-4.023, 11.801, -16.233], [2.349, 3.996, -16.248], [-3.166, 6.124, -16.203], [0.98, 6.86, -15.668], [0.285, 2.547, -15.161], [-1.83, 9.772, -14.657], [-5.624, 6.735, -14.567], [-3.082, 3.676, -14.459], [-1.474, 7.048, -14.115], [2.1, 5.001, -13.589], [-0.594, 4.389, -13.393], [0.154, 0.944, -13.021], [1.88, 7.74, -11.946], [-4.008, 5.78, -11.849], [-2.434, 10.385, -11.865], [-5.934, 7.949, -11.795], [0.064, 5.825, -11.293], [-2.061, 7.401, -11.167], [-4.236, 4.496, -9.479], [-4.134, 10.496, -9.44], [-2.149, 3.023, -9.545], [0.007, 4.357, -9.344], [-6.159, 9.034, -9.397], [-2.143, 9.042, -9.084], [-4.203, 5.791, -7.321], [0.037, 5.772, -7.299], [-4.163, 11.735, -7.302], [2.079, 7.404, -7.378], [-6.247, 7.404, -7.344], [-2.076, 7.304, -7.207], [-4.176, 4.429, -5.22], [-2.088, 8.96, -5.22], [-4.176, 10.334, -5.22], [2.088, 3.055, -5.22], [0.0, 4.429, -5.22], [-2.088, 3.055, -5.22], [-4.176, 5.803, -3.132], [-2.088, 7.381, -3.132], [-4.176, 11.708, -3.132], [-6.264, 7.381, -3.132], [0.0, 5.803, -3.132], [2.088, 7.381, -3.132], [-4.176, 4.429, -1.044], [-2.088, 8.96, -1.044], [-4.176, 10.334, -1.044], [2.088, 3.055, -1.044], [0.0, 4.429, -1.044], [-2.088, 3.055, -1.044], [-4.176, 5.803, 1.044], [-2.088, 7.381, 1.044], [-4.176, 11.708, 1.044], [-6.264, 7.381, 1.044], [0.0, 5.803, 1.044], [2.088, 7.381, 1.044], [-4.176, 4.429, 3.132], [-2.088, 8.96, 3.132], [-4.176, 10.334, 3.132], [2.088, 3.055, 3.132], [0.0, 4.429, 3.132], [-2.088, 3.055, 3.132], [-4.176, 5.803, 5.22], [-2.088, 7.381, 5.22], [-4.176, 11.708, 5.22], [-6.264, 7.381, 5.22], [0.0, 5.803, 5.22], [2.088, 7.381, 5.22], [-0.073, 4.4, 7.246], [-4.285, 4.516, 7.322], [-4.203, 10.55, 7.375], [-2.23, 2.996, 7.37], [2.171, 3.123, 7.393], [-2.228, 8.862, 7.749], [-5.361, 7.179, 8.918], [-2.206, 6.0, 8.67], [-0.152, 1.499, 8.739], [0.877, 5.766, 9.422], [-6.692, 5.097, 9.507], [0.311, 8.687, 9.766], [-3.517, 8.663, 10.851], [1.814, 3.45, 10.64], [-4.007, 5.467, 11.275], [-1.519, 1.448, 11.312], [-1.038, 6.982, 11.878], [-7.145, 6.529, 11.989], [-0.872, 3.988, 12.321], [1.788, 5.664, 12.932], [-0.72, 9.531, 13.553], [-3.856, 9.958, 13.841], [1.682, 3.025, 13.683], [-3.299, 6.636, 14.132], [-0.207, 6.734, 14.654], [-2.284, 3.986, 14.818], [-6.112, 6.242, 14.778], [-0.543, 1.676, 15.258], [1.743, 5.357, 15.695], [-2.27, 8.49, 15.994], [-5.557, 8.615, 16.523], [0.425, 8.609, 16.941], [-2.599, 10.985, 17.333], [-0.775, 4.91, 17.171], [2.543, 5.927, 18.453], [-2.668, 7.545, 18.65], [-4.191, 5.095, 18.778], [0.062, 2.329, 18.262], [-0.087, 6.842, 19.793], [-4.352, 9.816, 19.978], [-2.405, 3.126, 19.985], [-5.893, 7.352, 19.871], [0.693, 4.244, 20.808], [-1.625, 9.855, 21.072], [3.858, 6.529, 21.875], [-2.793, 6.162, 21.859]]}, "structure_relaxed_in_r2scan": {"lattice_angstrom": [[4.176, 5.905, 0.0], [-8.351, 5.905, 0.0], [4.051, -1.594, 39.911]], "species": ["Au", "Au", "Y", "Y", "Ga", "Au", "Ga", "As", "Ga", "As", "Y", "Y", "Y", "Y", "As", "Ga", "Sb", "Ga", "Y", "Sb", "Ga", "Sb", "As", "As", "Ga", "As", "Ga", "Ga", "Ga", "Ga", "Ga", "Sb", "Sb", "Sb", "As", "Ga", "As", "Ga", "As", "Ga", "Ga", "Sb", "Ga", "Sb", "Ga", "Sb", "As", "Ga", "As", "Ga", "As", "Ga", "Ga", "Sb", "Ga", "Sb", "Ga", "Sb", "As", "Ga", "As", "Ga", "As", "Ga", "Ga", "Sb", "Ga", "Sb", "Ga", "Sb", "As", "As", "As", "Ga", "Ga", "Ga", "Ga", "Y", "Y", "Ga", "Ga", "Y", "Y", "Sb", "Sb", "As", "Sb", "Y", "Y", "Ga", "Y", "Sb", "Au", "Y", "Ga", "As", "Au", "Y", "Au", "Au", "Y", "Y", "Y", "Y", "Y", "Y", "Au", "Au", "Au", "Au", "Y", "Y", "Y", "Y", "Y", "Y"], "cartesian_positions_angstrom": [[-1.482, 2.145, -17.197], [-5.473, 5.061, -17.22], [-3.504, 8.935, -16.995], [-0.56, 4.802, -16.98], [-4.072, 11.78, -16.215], [2.308, 4.009, -16.272], [-3.202, 6.124, -16.208], [0.933, 6.811, -15.672], [0.227, 2.5, -15.117], [-1.744, 9.729, -14.688], [-5.628, 6.699, -14.565], [-3.03, 3.617, -14.45], [-1.512, 7.001, -14.115], [2.118, 5.038, -13.595], [-0.568, 4.414, -13.313], [0.172, 0.931, -12.96], [1.897, 7.757, -11.913], [-4.01, 5.774, -11.821], [-2.445, 10.354, -11.931], [-5.909, 8.006, -11.83], [0.068, 5.847, -11.289], [-2.07, 7.399, -11.176], [-4.231, 4.502, -9.467], [-4.136, 10.497, -9.436], [-2.128, 3.047, -9.527], [0.024, 4.379, -9.333], [-6.156, 9.034, -9.398], [-2.146, 9.049, -9.094], [-4.207, 5.789, -7.32], [0.043, 5.779, -7.293], [-4.158, 11.725, -7.302], [2.09, 7.408, -7.37], [-6.252, 7.404, -7.339], [-2.076, 7.306, -7.212], [-4.176, 4.429, -5.22], [-2.088, 8.96, -5.22], [-4.176, 10.334, -5.22], [2.088, 3.055, -5.22], [0.0, 4.429, -5.22], [-2.088, 3.055, -5.22], [-4.176, 5.803, -3.132], [-2.088, 7.381, -3.132], [-4.176, 11.708, -3.132], [-6.264, 7.381, -3.132], [0.0, 5.803, -3.132], [2.088, 7.381, -3.132], [-4.176, 4.429, -1.044], [-2.088, 8.96, -1.044], [-4.176, 10.334, -1.044], [2.088, 3.055, -1.044], [0.0, 4.429, -1.044], [-2.088, 3.055, -1.044], [-4.176, 5.803, 1.044], [-2.088, 7.381, 1.044], [-4.176, 11.708, 1.044], [-6.264, 7.381, 1.044], [0.0, 5.803, 1.044], [2.088, 7.381, 1.044], [-4.176, 4.429, 3.132], [-2.088, 8.96, 3.132], [-4.176, 10.334, 3.132], [2.088, 3.055, 3.132], [0.0, 4.429, 3.132], [-2.088, 3.055, 3.132], [-4.176, 5.803, 5.22], [-2.088, 7.381, 5.22], [-4.176, 11.708, 5.22], [-6.264, 7.381, 5.22], [0.0, 5.803, 5.22], [2.088, 7.381, 5.22], [-0.069, 4.375, 7.226], [-4.304, 4.492, 7.349], [-4.219, 10.536, 7.374], [-2.216, 2.965, 7.385], [2.155, 3.073, 7.396], [-2.238, 8.836, 7.752], [-5.295, 7.134, 8.872], [-2.192, 5.954, 8.645], [-0.143, 1.488, 8.81], [0.884, 5.735, 9.315], [-6.677, 5.075, 9.461], [0.366, 8.633, 9.791], [-3.496, 8.637, 10.79], [1.826, 3.446, 10.633], [-3.969, 5.43, 11.245], [-1.447, 1.411, 11.367], [-1.039, 6.985, 11.912], [-7.036, 6.534, 11.973], [-0.876, 3.98, 12.328], [1.728, 5.678, 12.945], [-0.736, 9.567, 13.553], [-3.862, 9.95, 13.857], [1.639, 3.085, 13.69], [-3.267, 6.61, 14.124], [-0.218, 6.785, 14.655], [-2.3, 3.922, 14.8], [-6.087, 6.261, 14.775], [-0.527, 1.637, 15.241], [1.723, 5.369, 15.675], [-2.242, 8.44, 15.997], [-5.572, 8.633, 16.515], [0.433, 8.565, 16.928], [-2.593, 10.944, 17.334], [-0.818, 4.899, 17.139], [2.556, 5.927, 18.44], [-2.696, 7.521, 18.66], [-4.197, 5.088, 18.75], [0.061, 2.335, 18.252], [-0.11, 6.8, 19.727], [-4.372, 9.811, 19.926], [-2.439, 3.116, 19.966], [-5.936, 7.344, 19.86], [0.677, 4.265, 20.786], [-1.701, 9.906, 21.056], [3.819, 6.548, 21.917], [-2.835, 6.185, 21.849]]}}, {"contact_face": "(001)", "contact_strains_percent": [-3.1, -4.6], "area_angstrom2": 98.6, "formula": "As29Au17Ga48Sb24Y40", "electron_barrier_eV": 0.2, "hole_barrier_eV": 0.21, "interface_energy_J_per_m2": -1.16, "rough_electron_barriers_at_the_semiconductors_upper_and_lower_faces_from_the_field_in_its_middle_eV": [0.05, 0.36], "depth_of_the_deepest_atom_whose_bonding_differs_from_the_bulks_angstrom": 4.1, "k_mesh": [4, 2, 1], "largest_force_eV_per_angstrom": 0.101, "relaxation_settled": true, "thickest_mixed_layer_angstrom": 5.4, "contact_atoms": 57, "contact_atoms_over_3.6_angstrom_from_the_semiconductors": 17, "structure_from_the_learned_potential": {"lattice_angstrom": [[8.351, 0.0, 0.0], [0.0, 11.811, 0.0], [-1.533, 5.431, 40.795]], "species": ["Au", "Au", "Au", "Au", "Y", "Au", "Y", "As", "Y", "As", "Sb", "As", "Y", "Y", "Y", "Ga", "As", "As", "Y", "Y", "Y", "Sb", "Sb", "Ga", "Ga", "Ga", "Ga", "Sb", "As", "As", "Ga", "Ga", "As", "Ga", "As", "Ga", "Ga", "Ga", "Ga", "Ga", "Sb", "Sb", "Sb", "Sb", "As", "Ga", "As", "Ga", "As", "Ga", "As", "Ga", "Ga", "Sb", "Ga", "Sb", "Ga", "Sb", "Ga", "Sb", "As", "Ga", "As", "Ga", "As", "Ga", "As", "Ga", "Ga", "Sb", "Ga", "Sb", "Ga", "Sb", "Ga", "Sb", "As", "Ga", "As", "Ga", "As", "Ga", "As", "Ga", "Ga", "Sb", "Ga", "Sb", "Ga", "Sb", "Ga", "Sb", "As", "As", "As", "Ga", "As", "Ga", "Ga", "Ga", "Ga", "Ga", "Ga", "Sb", "Ga", "Ga", "Y", "Y", "Sb", "Y", "Sb", "As", "Y", "Sb", "Y", "As", "Y", "As", "Ga", "Y", "Y", "Y", "Au", "As", "Y", "Au", "Au", "Ga", "Y", "Y", "Y", "Au", "Au", "Au", "Y", "Y", "Y", "Y", "Y", "Y", "Au", "Au", "Au", "Y", "Y", "Y", "Y", "Y", "Y", "Au", "Au", "Au", "Y", "Y", "Y", "Y", "Y", "Y"], "cartesian_positions_angstrom": [[1.948, 7.248, -17.464], [7.649, 11.248, -17.488], [4.798, 3.31, -17.324], [2.979, 5.084, -15.819], [5.686, 9.538, -16.038], [5.589, 0.821, -15.954], [2.675, 2.107, -15.846], [0.16, 9.001, -15.829], [8.154, 5.867, -15.801], [0.054, 2.994, -15.058], [3.273, 11.113, -14.906], [5.412, 6.732, -14.707], [2.678, 8.005, -14.718], [-0.022, 11.896, -14.535], [5.692, 3.611, -14.296], [5.8, 10.876, -13.101], [0.939, 6.117, -13.157], [3.246, 3.139, -13.158], [7.896, 8.635, -13.001], [0.559, 3.356, -12.273], [3.577, 5.799, -11.992], [2.534, 8.953, -11.947], [6.337, 1.6, -11.907], [7.057, 5.554, -11.853], [0.147, 11.601, -11.637], [2.402, 1.22, -11.55], [4.029, 11.264, -11.382], [5.708, 7.753, -11.245], [8.244, 4.436, -9.552], [4.096, 4.43, -9.487], [2.082, 2.918, -9.606], [6.164, 3.016, -9.532], [0.052, 10.472, -9.351], [2.139, 9.074, -9.347], [4.253, 10.404, -9.084], [6.334, 9.095, -9.14], [4.18, 5.727, -7.373], [0.025, 5.73, -7.372], [-0.002, 11.776, -7.256], [4.164, 11.846, -7.164], [2.1, 7.343, -7.369], [2.057, 1.55, -7.341], [6.264, 1.535, -7.345], [6.294, 7.311, -7.253], [0.0, 10.334, -5.22], [6.264, 8.96, -5.22], [0.0, 4.429, -5.22], [6.264, 3.055, -5.22], [4.176, 10.334, -5.22], [2.088, 8.96, -5.22], [4.176, 4.429, -5.22], [2.088, 3.055, -5.22], [0.0, 11.708, -3.132], [6.264, 7.381, -3.132], [0.0, 5.803, -3.132], [6.264, 1.476, -3.132], [4.176, 11.708, -3.132], [2.088, 7.381, -3.132], [4.176, 5.803, -3.132], [2.088, 1.476, -3.132], [0.0, 10.334, -1.044], [6.264, 8.96, -1.044], [0.0, 4.429, -1.044], [6.264, 3.055, -1.044], [4.176, 10.334, -1.044], [2.088, 8.96, -1.044], [4.176, 4.429, -1.044], [2.088, 3.055, -1.044], [0.0, 11.708, 1.044], [6.264, 7.381, 1.044], [0.0, 5.803, 1.044], [6.264, 1.476, 1.044], [4.176, 11.708, 1.044], [2.088, 7.381, 1.044], [4.176, 5.803, 1.044], [2.088, 1.476, 1.044], [0.0, 10.334, 3.132], [6.264, 8.96, 3.132], [0.0, 4.429, 3.132], [6.264, 3.055, 3.132], [4.176, 10.334, 3.132], [2.088, 8.96, 3.132], [4.176, 4.429, 3.132], [2.088, 3.055, 3.132], [0.0, 11.708, 5.22], [6.264, 7.381, 5.22], [0.0, 5.803, 5.22], [6.264, 1.476, 5.22], [4.176, 11.708, 5.22], [2.088, 7.381, 5.22], [4.176, 5.803, 5.22], [2.088, 1.476, 5.22], [4.324, 10.243, 7.233], [8.137, 4.433, 7.356], [4.249, 4.412, 7.334], [2.056, 3.157, 7.233], [8.314, 10.491, 7.366], [2.129, 9.04, 7.45], [6.152, 2.64, 7.581], [6.443, 8.759, 7.44], [-0.503, 6.661, 8.66], [4.596, 0.38, 8.679], [7.682, 0.811, 8.838], [2.129, 1.387, 9.249], [2.115, 7.323, 9.255], [4.146, 5.695, 9.493], [1.451, 4.526, 10.001], [8.228, 9.274, 10.016], [5.617, 7.8, 10.727], [4.926, 2.538, 10.636], [5.931, 11.396, 10.944], [7.257, 3.976, 11.361], [0.369, 1.37, 11.722], [1.596, 7.138, 11.985], [3.333, 9.729, 12.196], [2.696, 3.28, 12.31], [4.388, 5.667, 12.482], [0.484, 10.411, 12.756], [6.584, 2.688, 13.44], [7.303, 7.911, 13.53], [0.648, 4.626, 13.694], [6.342, 11.548, 14.154], [4.758, 8.815, 14.497], [3.52, 11.66, 14.847], [3.917, 2.798, 14.722], [6.121, 4.963, 14.797], [0.53, 1.203, 14.794], [1.445, 7.156, 15.361], [7.378, 2.845, 16.441], [1.211, 10.123, 15.54], [4.128, 6.48, 16.272], [5.116, 1.078, 16.902], [7.07, 9.074, 16.516], [1.956, 4.508, 16.444], [7.494, 6.219, 16.986], [2.164, 1.457, 17.237], [4.421, 9.973, 17.195], [4.707, 3.817, 18.475], [7.586, 11.644, 18.185], [1.742, 7.897, 18.553], [7.457, 2.822, 19.356], [1.939, 10.792, 19.11], [4.586, 6.826, 19.178], [4.541, 0.619, 19.736], [6.903, 8.64, 19.526], [1.491, 4.529, 19.27], [6.865, 5.443, 20.58], [1.291, 1.412, 20.674], [3.896, 9.275, 20.745], [3.537, 2.986, 21.52], [6.131, 10.84, 21.842], [0.698, 7.026, 21.584], [6.34, 2.056, 22.05], [0.63, 9.95, 22.047], [3.466, 5.928, 21.916], [3.403, 11.792, 23.224], [6.135, 7.849, 23.159], [0.693, 4.034, 23.087]]}, "structure_relaxed_in_r2scan": {"lattice_angstrom": [[8.351, 0.0, 0.0], [0.0, 11.811, 0.0], [-1.522, 5.454, 40.806]], "species": ["Au", "Au", "Au", "Au", "Y", "Au", "Y", "As", "Y", "As", "Sb", "As", "Y", "Y", "Y", "Ga", "As", "As", "Y", "Y", "Y", "Sb", "Sb", "Ga", "Ga", "Ga", "Ga", "Sb", "As", "As", "Ga", "Ga", "As", "Ga", "As", "Ga", "Ga", "Ga", "Ga", "Ga", "Sb", "Sb", "Sb", "Sb", "As", "Ga", "As", "Ga", "As", "Ga", "As", "Ga", "Ga", "Sb", "Ga", "Sb", "Ga", "Sb", "Ga", "Sb", "As", "Ga", "As", "Ga", "As", "Ga", "As", "Ga", "Ga", "Sb", "Ga", "Sb", "Ga", "Sb", "Ga", "Sb", "As", "Ga", "As", "Ga", "As", "Ga", "As", "Ga", "Ga", "Sb", "Ga", "Sb", "Ga", "Sb", "Ga", "Sb", "As", "As", "As", "Ga", "As", "Ga", "Ga", "Ga", "Ga", "Ga", "Ga", "Sb", "Ga", "Ga", "Y", "Y", "Sb", "Y", "Sb", "As", "Y", "Sb", "Y", "As", "Y", "As", "Ga", "Y", "Y", "Y", "Au", "As", "Y", "Au", "Au", "Ga", "Y", "Y", "Y", "Au", "Au", "Au", "Y", "Y", "Y", "Y", "Y", "Y", "Au", "Au", "Au", "Y", "Y", "Y", "Y", "Y", "Y", "Au", "Au", "Au", "Y", "Y", "Y", "Y", "Y", "Y"], "cartesian_positions_angstrom": [[1.98, 7.253, -17.465], [7.667, 11.241, -17.476], [4.755, 3.309, -17.33], [2.939, 5.062, -15.822], [5.693, 9.524, -16.053], [5.518, 0.791, -15.974], [2.671, 2.087, -15.817], [0.161, 8.993, -15.864], [8.141, 5.899, -15.797], [0.091, 3.024, -15.089], [3.274, 11.095, -14.92], [5.455, 6.766, -14.714], [2.669, 7.977, -14.694], [-0.098, 11.956, -14.487], [5.713, 3.596, -14.302], [5.747, 10.862, -13.091], [0.952, 6.144, -13.194], [3.281, 3.161, -13.162], [7.905, 8.684, -13.01], [0.595, 3.371, -12.299], [3.632, 5.833, -11.994], [2.517, 8.918, -11.917], [6.371, 1.571, -11.984], [7.057, 5.554, -11.895], [0.187, 11.597, -11.639], [2.433, 1.241, -11.535], [3.96, 11.198, -11.384], [5.772, 7.76, -11.259], [8.235, 4.437, -9.579], [4.084, 4.426, -9.496], [2.064, 2.921, -9.587], [6.162, 3.0, -9.564], [0.071, 10.486, -9.339], [2.149, 9.092, -9.301], [4.272, 10.394, -9.073], [6.368, 9.086, -9.14], [4.176, 5.726, -7.371], [-0.001, 5.723, -7.368], [-0.001, 11.778, -7.246], [4.17, 11.846, -7.164], [2.082, 7.323, -7.365], [2.056, 1.546, -7.336], [6.269, 1.54, -7.355], [6.284, 7.311, -7.254], [0.0, 10.334, -5.22], [6.264, 8.96, -5.22], [0.0, 4.429, -5.22], [6.264, 3.055, -5.22], [4.176, 10.334, -5.22], [2.088, 8.96, -5.22], [4.176, 4.429, -5.22], [2.088, 3.055, -5.22], [0.0, 11.708, -3.132], [6.264, 7.381, -3.132], [0.0, 5.803, -3.132], [6.264, 1.476, -3.132], [4.176, 11.708, -3.132], [2.088, 7.381, -3.132], [4.176, 5.803, -3.132], [2.088, 1.476, -3.132], [0.0, 10.334, -1.044], [6.264, 8.96, -1.044], [0.0, 4.429, -1.044], [6.264, 3.055, -1.044], [4.176, 10.334, -1.044], [2.088, 8.96, -1.044], [4.176, 4.429, -1.044], [2.088, 3.055, -1.044], [0.0, 11.708, 1.044], [6.264, 7.381, 1.044], [0.0, 5.803, 1.044], [6.264, 1.476, 1.044], [4.176, 11.708, 1.044], [2.088, 7.381, 1.044], [4.176, 5.803, 1.044], [2.088, 1.476, 1.044], [0.0, 10.334, 3.132], [6.264, 8.96, 3.132], [0.0, 4.429, 3.132], [6.264, 3.055, 3.132], [4.176, 10.334, 3.132], [2.088, 8.96, 3.132], [4.176, 4.429, 3.132], [2.088, 3.055, 3.132], [0.0, 11.708, 5.22], [6.264, 7.381, 5.22], [0.0, 5.803, 5.22], [6.264, 1.476, 5.22], [4.176, 11.708, 5.22], [2.088, 7.381, 5.22], [4.176, 5.803, 5.22], [2.088, 1.476, 5.22], [4.358, 10.269, 7.25], [8.117, 4.442, 7.367], [4.269, 4.414, 7.342], [2.073, 3.127, 7.265], [8.355, 10.494, 7.354], [2.143, 9.049, 7.462], [6.132, 2.624, 7.584], [6.499, 8.78, 7.41], [-0.506, 6.713, 8.574], [4.617, 0.451, 8.676], [7.684, 0.834, 8.839], [2.12, 1.303, 9.262], [2.067, 7.261, 9.216], [4.134, 5.645, 9.544], [1.482, 4.487, 10.033], [8.192, 9.243, 10.055], [5.684, 7.62, 10.689], [4.857, 2.508, 10.858], [6.019, 11.432, 10.906], [7.329, 3.818, 11.257], [0.474, 1.373, 11.81], [1.532, 7.17, 11.928], [3.367, 9.692, 12.159], [2.656, 3.302, 12.415], [4.225, 5.802, 12.631], [0.48, 10.371, 12.78], [6.598, 2.756, 13.453], [7.261, 7.905, 13.592], [0.604, 4.685, 13.684], [6.287, 11.559, 14.12], [4.714, 8.779, 14.454], [3.491, 11.741, 14.797], [3.978, 2.897, 14.795], [6.127, 5.035, 14.844], [0.414, 1.104, 14.84], [1.493, 7.114, 15.412], [7.448, 2.929, 16.454], [1.232, 10.115, 15.531], [4.148, 6.518, 16.38], [5.143, 1.131, 16.904], [7.096, 9.102, 16.579], [1.943, 4.52, 16.456], [7.505, 6.245, 17.045], [2.18, 1.456, 17.197], [4.436, 10.021, 17.106], [4.761, 3.782, 18.502], [7.574, 11.669, 18.157], [1.703, 7.957, 18.581], [7.498, 2.844, 19.369], [1.969, 10.838, 19.093], [4.621, 6.784, 19.255], [4.544, 0.583, 19.739], [6.865, 8.681, 19.62], [1.535, 4.537, 19.302], [6.912, 5.453, 20.615], [1.281, 1.408, 20.65], [3.827, 9.24, 20.745], [3.517, 2.988, 21.432], [6.045, 10.809, 21.845], [0.708, 7.074, 21.491], [6.362, 2.046, 22.042], [0.578, 9.972, 22.104], [3.456, 5.918, 21.962], [3.379, 11.777, 23.254], [6.083, 7.832, 23.196], [0.696, 4.022, 23.081]]}}], "notes_on_the_results": {"notes": ["in cell 3 the two interfaces together are rich in the semiconductor's anions, as the search could choose among a face's endings and add atoms; a real contact with fewer to draw on could have another barrier", "at electron barriers under 0.19 eV the Fermi level is inside r²SCAN's own conduction band, whose electrons may hold the barrier up", "in all of its cells the two crystals have mixed, so the interface isn't abrupt: the barrier there is that of the mixed layer found, and not of the contact's own crystal and face, and the interface energy includes the heat of that reaction, as far as this thin cell and short search let it go", "the search could add or remove atoms at the chemical potentials given, as if from a reservoir, and the interface energy includes what that gained; had the two crystals been their only source, with pure elements left over or the alloy's proportions shifted, the same cells would give −0.90 J/m², or less if those elements reacted in turn"]}, "run_times": ["structure search with the learned potential PET-MAD, 3 runs (115 to 158 atoms): 344 to 868 s each on 16 vCPUs (AMD EPYC, Intel Xeon).", "r²SCAN relaxation in our DFT code, 3 runs (115 to 158 atoms): 111 to 313 s each on 16 vCPUs (AMD EPYC, Intel Xeon).", "r²SCAN single point in our DFT code (115 atoms): 1,948 s on 16 vCPUs (Intel Xeon).", "r²SCAN single point in our DFT code (116 atoms): 268 s on 16 vCPUs (Intel Xeon).", "r²SCAN single point in our DFT code (158 atoms): 91 s on 60 vCPUs (AMD EPYC)."]}